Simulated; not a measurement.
{"property": "XPS core-level shifts at a defect", "host": "4H-SiC", "formula": "SiC", "space_group": "P6_3mc", "defect": "B on a site of Si next to a vacancy of C", "symbol": "B_Si–v_C(+1)", "charge": 1, "series": ["Core-level shifts of B in 4H-SiC", "Core-level shifts of the host's atoms around a guest on a site of Si next to a vacancy of C in 4H-SiC"], "method": "Every value is calculated by DFT, and not measured, in the plane-wave PAW program VASP 6.6.1. The cell has 160 sites, on a lattice from r²SCAN in our DFT code, with one mean-value k-point, a cutoff of 410 eV and the PAW files B_GW, C and Si_GW. The start is the lowest state of this charge in an earlier search of many sites, shapes and spins, in r²SCAN and HSE06. Its relaxation is in the meta-GGA r²SCAN, as a closed shell. That state's bonds, charges and core levels are used to choose at most three atoms, within 5.5 Å of the defect. On that structure, r²SCAN, the screened hybrid HSE06 and the GGA PBEsol give each one's binding energy as the difference of two total energies (ΔSCF), without and with a whole core hole. Its electron leaves the cell, the valence electrons relax, and the atoms and the other core electrons are held. The hole has no spin, and there is no spin–orbit coupling. Such an energy holds a constant of the PAW file, so only its shift is given, from a reference in the same supercell. Our own code aligns each cell with the perfect one by its far atoms' core levels, and takes out the potential of a charged defect's images, as Kumagai and Oba's point charges (Phys. Rev. B 89, 195205) in the crystal's calculated static permittivity. Bader charges are from critic2, with the smooth valence density summed in the whole density's basins, so they can differ from all-electron ones. The warm-ups start from neutral atoms' density, which in a charged cell draws a harmless warning from VASP's mixer (BRMIX).", "definitions": "A positive shift is to a higher binding energy. It's that between two peaks of one sample, with one Fermi level, in the limit of few defects. A defect that moves the Fermi level also moves all the peaks together, which isn't counted. A charged defect's own potential is counted, with no screening by free carriers or by a nearby defect of the other sign. The initial-state part is from the Kohn–Sham core level in the ground state, and the screening part is the rest, which is negative where the electrons screen the hole better than at the reference. The final state is the one that an SCF with a closed shell reached, and there are no satellites, widths or intensities. Few atoms lie beside a dilute defect, so a shift doesn't show that its peak could be seen. A small v is a vacancy.", "lab_check": "This method missed its lab check, whose mark was a mean miss of 25%. On 36 shifts of a host's atom with one or two known bonds changed, r²SCAN's mean miss was 0.63 eV, or 56% of the measured shifts' mean size (59% in HSE06 and 52% in PBEsol). Of the 34 that were measured at 0.3 eV or more, it gave 33 the right sign and 1 almost no shift, but it gave the smaller shift of Si–H in silicon the wrong sign. All are lines of O, C, Si, Ge or As, so no metal's line was checked, and none was measured at a lone defect in a bulk crystal. They are of the same bond at a surface, at an interface or in a film, where its strain, screening and charge differ. Our shift was too large in 13 of the 14 where our defect was charged (mostly O–H), and too small in 15 of the 22 where it was neutral. On 6 shifts between two forms of a guest, mostly in heavily doped or implanted samples, r²SCAN's mean miss was 2.55 eV (89%), with every sign right. Most of that miss is from two shifts in SiO₂ between forms of opposite charge, which it made about 2.5 times too large.", "known_error": "In our tests in r²SCAN, a cell about twice as large moved 35 shifts at 16 charged defects by a mean 0.02 eV (1.5% of their mean size) and at most 0.08, and 12 shifts at 6 neutral ones by a mean 0.04 eV (6%) and at most 0.15, at a deep defect in silicon. A cutoff of 600 eV with harder PAW files for the light elements moved 20 shifts by a mean 0.01 eV (0.7%). Like atoms' core levels in the perfect cells differ by up to 0.04 eV, and mostly by under 0.01, so a shift of under 0.1 eV means little. Searching 61 defects again, with three times the random moves, found a lower state at 7 of their 183 stable charges (4%).", "notes": ["Any electrons in the empty site are counted in its neighbours' Bader charges, and can be shared out unevenly among like atoms, so only their sum is reliable.", "In our test on one pair of gas molecules, the frozen core of this PAW file for B made the B 1s shift 7% larger than all-electron ΔSCF's in PySCF.", "In our tests on a few gas molecules, the frozen core of this PAW file for Si made Si 2p shifts about 10% larger than all-electron ΔSCF's in PySCF with bonds to F or Cl, and about 20% with bonds to O."], "lines": [{"line": "B 1s", "atom": "B1", "which": "the defect's own B", "neighbours_in_r²SCAN": "3 C at 1.64 Å", "Bader_charge_in_r²SCAN_e": 1.79, "against": "the line of B_Si(-1) in the same crystal", "shift_eV": {"r²SCAN": 1.25, "HSE06": 1.36, "PBEsol": 1.12}, "agreement_between_methods": "The three methods agree on the sign. They span 0.24 eV, or 19% of their mean size.", "parts_in_r²SCAN_eV": {"initial_state": 1.21, "screening": 0.04}, "alignment_and_images_included_in_r²SCAN_eV": 0.62, "reference_sites_in_r²SCAN": [{"neighbours": "4 C at 1.77 to 1.78 Å", "Bader_charge_e": 1.7}]}, {"line": "C 1s", "atom": "C4", "which": "the C whose bonds the defect changes most, or one of several such, which is on or near a site of its own, 1.6 Å from the nearest part of the defect", "neighbours_in_r²SCAN": "1 B at 1.64 Å and 3 Si at 1.91 to 1.92 Å", "Bader_charge_in_r²SCAN_e": -2.61, "against": "the line of C on the same kind of site in the perfect crystal", "shift_eV": {"r²SCAN": 0.49, "HSE06": 0.5, "PBEsol": 0.47}, "shift_from_the_mean_line_of_all_its_sites_eV": {"r²SCAN": 0.52, "HSE06": 0.53, "PBEsol": 0.49}, "agreement_between_methods": "The three methods agree on the sign. They span 0.03 eV, or 6% of their mean size.", "parts_in_r²SCAN_eV": {"initial_state": 0.52, "screening": -0.03}, "alignment_and_images_included_in_r²SCAN_eV": 0.2, "reference_sites_in_r²SCAN": [{"share": 0.5, "neighbours": "4 Si at 1.88 to 1.90 Å", "Bader_charge_e": -2.73, "shift_from_the_mean_eV": -0.03}, {"is_this_atom's": true, "share": 0.5, "neighbours": "4 Si at 1.89 Å", "Bader_charge_e": -2.73, "shift_from_the_mean_eV": 0.03}]}, {"line": "Si 2p", "atom": "Si6", "which": "the Si whose bonds the defect changes most, or one of several such, which is on or near a site of its own, 1.9 Å from the nearest part of the defect", "neighbours_in_r²SCAN": "3 C at 1.86 to 1.87 Å", "Bader_charge_in_r²SCAN_e": 2.17, "against": "the line of Si on the same kind of site in the perfect crystal", "shift_eV": {"r²SCAN": 0.47, "HSE06": 0.57, "PBEsol": 0.49}, "shift_from_the_mean_line_of_all_its_sites_eV": {"r²SCAN": 0.46, "HSE06": 0.55, "PBEsol": 0.47}, "agreement_between_methods": "The three methods agree on the sign. They span 0.10 eV, or 20% of their mean size.", "parts_in_r²SCAN_eV": {"initial_state": 0.94, "screening": -0.47}, "alignment_and_images_included_in_r²SCAN_eV": 0.2, "reference_sites_in_r²SCAN": [{"is_this_atom's": true, "share": 0.5, "neighbours": "4 C at 1.88 to 1.89 Å", "Bader_charge_e": 2.74, "shift_from_the_mean_eV": -0.02}, {"share": 0.5, "neighbours": "4 C at 1.89 to 1.90 Å", "Bader_charge_e": 2.73, "shift_from_the_mean_eV": 0.02}]}], "structure_in_r²SCAN": {"shape": "One B lies 0.46 Å from a 4-fold site of Si, with 3 C at 1.64 Å. A 4-fold site of C is empty, 2.35 Å from the B. The empty site of C is of kind 1 of 2, which has 4 Si at 1.88 to 1.90 Å in the perfect crystal. The site of Si that holds B is of kind 2 of 2, which has 4 C at 1.89 to 1.90 Å in the perfect crystal.", "largest_force_eV_per_Å": 0.02, "triplet_above_the_closed_shell_at_this_structure_and_k_point_eV": 2.48, "nearest_and_most_shifted_atoms": {"columns": "atom, x, y and z (Å from the defect's middle), Bader charge (e), and initial-state shift (eV; B 1s, C 1s and Si 2p) from its own site in the perfect crystal, or for one of the defect's own atoms from its reference", "rows": ["B1 0.000 0.000 -1.175 +1.79 +1.21", "C2 -1.409 -0.815 -1.341 -2.62 +0.50", "C3 -0.001 1.628 -1.340 -2.62 +0.52", "C4 1.411 -0.817 -1.338 -2.61 +0.52", "Si5 -1.553 -0.898 1.853 +2.17 +0.94", "Si6 1.556 -0.903 1.852 +2.17 +0.94", "Si7 -0.002 1.802 1.853 +2.17 +0.94", "Si8 1.524 -0.880 -3.254 +2.72 +0.32", "Si9 -0.002 1.760 -3.254 +2.72 +0.32", "Si10 -1.525 -0.880 -3.257 +2.73 +0.32", "C11 -3.035 0.008 1.168 -2.69 +0.65", "C12 1.526 2.626 1.169 -2.69 +0.64", "C13 3.037 0.006 1.170 -2.69 +0.65", "C14 -1.509 -2.635 1.171 -2.69 +0.64", "C15 -1.528 2.631 1.169 -2.68 +0.69", "C16 1.513 -2.643 1.168 -2.68 +0.68"]}, "references": {"B_Si(-1)": "One B lies on a 4-fold site of Si, with 4 C at 1.77 to 1.78 Å. The site of Si that holds B is of kind 2 of 2, which has 4 C at 1.89 to 1.90 Å in the perfect crystal."}, "primitive_cell_Å": ["3.0779 0.0000 0.0000", "-1.5390 2.6655 0.0000", "0.0000 0.0000 10.0772"], "supercell_matrix": [[0, 4, 0], [2, -1, -1], [-5, -2, 0]], "nearest_image_Å": 12.3}, "run_times": ["r²SCAN relaxation in VASP, with core levels and a triplet's single point, 2 runs (159 to 160 atoms): 277 to 354 s each on 16 vCPUs (AMD EPYC).", "r²SCAN relaxation of the perfect cell in VASP, with core levels and Bader charges (160 atoms): 369 s on 16 vCPUs (AMD EPYC).", "r²SCAN single point in VASP, and its Bader charges in critic2, 3 runs (159 to 160 atoms): 228 to 231 s each on 16 vCPUs (AMD EPYC).", "r²SCAN single points without a core hole and with each, in VASP, from a semilocal warm-up, 4 runs (159 to 160 atoms): 379 to 959 s each on 16 vCPUs (AMD EPYC, Intel Xeon).", "HSE06 single point without a core hole, in VASP, from a semilocal warm-up, 3 runs (159 to 160 atoms): 400 to 651 s each on 16 vCPUs (AMD EPYC).", "HSE06 single point with a core hole, in VASP, from a semilocal warm-up, 8 runs (159 to 160 atoms): 397 to 755 s each on 16 vCPUs (AMD EPYC).", "PBEsol single points without a core hole and with each, in VASP, from a semilocal warm-up, 4 runs (159 to 160 atoms): 191 to 517 s each on 16 vCPUs (AMD EPYC).", "PBEsol single point without a core hole, in VASP, from a semilocal warm-up (160 atoms): 72 s on 16 vCPUs (AMD EPYC)."]}